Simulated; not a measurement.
{"property": "core-level binding energies and their shifts (XPS)", "surface": "bare Rh(111)", "species": "RuO4 (ruthenium tetroxide), adsorbed whole. Its Ru is bonded to 1 Rh of the surface; 2 of its O are each bonded to 2 Rh of the surface; 1 of its O is bonded to 3 Rh of the surface.", "structure_from": "r²SCAN+rVV10 in our DFT code relaxed it, after a search with a learned potential. It's the lowest structure found in which the adsorbate stays whole, but the search also met a lower product of a reaction. In that functional it lies at -3.56 eV from the clean slab and the free adsorbate.", "series": ["Core levels after adsorption of compounds of Ru on bare Rh(111), changing the ligands", "Core levels after adsorption of RuO4 on the close-packed faces of bare metals, changing the metal"], "slab": "The slab was cut from the bulk crystal, with 4 atomic layers. The lowest 2 are held at the bulk's places. Here its cell has 64 Rh, Ru and 4 O in all, on 0.99 nm², which makes 1.01 of the added species per nm².", "definition": "A binding energy is the energy that takes one electron out of that atom's core shell, with the other electrons relaxed and the nuclei held, as in the main line of an X-ray photoelectron spectrum (XPS). It counts from the Fermi level. For a shift from a gas, the clean face's work function is added. A shift is this line less the other, so that a positive one is a higher binding energy. Its initial-state part is the change in the depth of the shell's Kohn–Sham level without a hole, and its final-state part is the rest, which is negative where the hole is better screened. Satellites, multiplets and vibrations are left out.", "method": "Plane-wave PAW DFT in VASP 6.6.1, in r²SCAN, RPBE and PBEsol, all on that one structure, with a cutoff of 450 eV, real-space projectors, Gaussian smearing of 0.15 eV, a Γ-centred 3×3 mesh, and the Coulomb kernel cut off across the vacuum. The PAW files are Rh, Ru and O. Each energy is the difference of two self-consistent total energies, with and without the hole (ΔSCF). The hole is spherical and has no spin, and the rest of the core is frozen. The runs have no spin. The electron goes to the Fermi level. Our own classical correction, for a charge and its mirror image with the calculated dipole, takes out the repulsion of the hole's periodic images. Charges are Bader's, from critic2, and count the hole's own. They're only a rough guide to a shift, since a hole makes its atom's basin swell, and the border between two atoms of one element moves easily. So a species' gain of Bader electrons overstates what the hole draws from the slab, most of all where its atom is bonded to the surface. A bond here is a distance within about 0.4 Å of the sum of two covalent radii.", "scale": "The calculation gives only differences, so each functional is made to match one measured line of each element, which no shift depends on: Ru 3d5/2 at 280 eV from the Fermi level in ruthenium (as given by the X-Ray Data Booklet); O 1s at 539.9 eV in H2O gas (as given by Ozaki et al., 2016); Rh 3d5/2 at 307.2 eV from the Fermi level in rhodium (as given by the X-Ray Data Booklet).", "known_errors": "Our lab check was on faces of metals, clean and with atoms or small molecules. r²SCAN missed 19 measured shifts of the substrate's own top atoms by 0.07 eV on average, or 20% of their mean size (RPBE by 0.06 eV and PBEsol by 0.06 eV), and by 0.1 at most, and had the right sign in 15 of the 15 of 0.2 eV or more. It missed 34 binding energies by 0.20 eV on average, or 0.05% (RPBE by 0.26 eV and PBEsol by 0.27 eV), and by 0.7 at most. In a change of those from one species or surface to another it missed by 0.29 eV, or 23% of the changes' mean size. That met our own marks. It had no case like this one, with such a species on this sort of substrate, so these values' errors may be larger. A transition metal's own line in a compound is less sure: r²SCAN missed 6 measured shifts of Ti, Cr, Fe and Co between gases by 0.45 eV on average, or 18% (HSE06 by 0.30 eV). The scale of Ru is set in a metallic crystal, and carries over to other materials less well. On such scales r²SCAN's binding energies of gases were off from measurements by -0.1 to +0.1 eV for Sn, -1.2 to -0.3 eV for Ti, -1.1 to -0.3 eV for Cr, +0.3 to +0.4 eV for Fe and +0.2 to +0.9 eV for Co (at most 0.3%), and no other element was tested. A distance between such a line and another element's has that error too, and shifts between like compounds should be surer. On the molecules by which we chose the PAW files, r²SCAN's shifts differed on average from those of all-electron PySCF, whose whole core relaxes, by 0.34 eV for Ru (5%; 3 molecules; 0.07 eV in the final-state part alone) and 0.03 eV for O (2%; 8 molecules; 0.05 eV in the final-state part alone). No all-electron calculation has tested the frozen core of Rh. In tests on Al, Cu or Ru, a line moved by 0.02 eV on average and 0.07 at most with the holes twice as far apart, at the same coverage (6 holes, in PBEsol); by 0.01 eV on average and 0.02 at most with a finer k-mesh (6 holes, in PBEsol); by 0.04 eV on average and 0.14 at most with a cutoff of 600 eV and exact projectors (6 holes, in r²SCAN). At the top of a tall species the holes' distance moved one by 0.11 eV. No thicker slab of a metal was tested. No shift of a surface species from a free molecule was checked against measurements, and such a one also has the error of the face's vacuum level. The lines are for this coverage, and include the field of the species in the other cells. In three PBEsol tests outside metals, a quarter of the coverage moved a line by 0.14 to 0.37 eV, or 14 to 27% of the species' change to the vacuum level. A line also depends on its structure: bonds 0.02 Å shorter moved one molecule's Hf 4f by 0.22 eV.", "doubts_on_the_structure": ["It counts as whole, but has 3 Ru–O bonds stretched by over 18%, and so has gone part of the way to a reaction."], "substrate": {"about": "Its own lines are of a hole in a supercell of 64 atoms of the bulk crystal, at the slab's calculated lattice. The scales' crystals have lattices of their own, so even a pure metal's line can differ a little from the one that sets its scale.", "binding_energy_eV": {"Rh 3d5/2": {"r²SCAN": 307.22, "RPBE": 307.22, "PBEsol": 307.22}}, "clean_face's_work_function_eV": {"r²SCAN": 5.14, "RPBE": 4.97, "PBEsol": 5.29}, "work_function_with_the_species_in_r²SCAN_eV": 5.63}, "lines": [{"line": "Ru 3d5/2", "atom": "Ru1", "which_is": "Ru in RuO4, bonded to 4 O, and to Rh of the surface", "atoms_like_it_with_itself": 1, "bond_lengths_ang": {"O": [1.66, 1.99, 1.99, 2.05], "surface Rh": [2.4]}, "height_over_the_clean_face's_outermost_heavy_atom_ang": 2.1, "binding_energy_eV": {"r²SCAN": 281.8, "RPBE": 281.59, "PBEsol": 281.55}, "shifts": [{"from": "free RuO4's Ru bonded to 4 O", "eV": {"r²SCAN": -8.71, "RPBE": -8.32, "PBEsol": -8.01}, "initial-state_part_in_r²SCAN_eV": -4.34, "final-state_part_in_r²SCAN_eV": -4.37}], "in_r²SCAN": {"bader_charge_without_and_with_the_hole_e": [1.46, 1.03], "species'_gain_of_bader_electrons_with_the_hole": 1.14, "correction_for_the_hole's_images_already_included_eV": 0.0}}, {"line": "O 1s", "atom": "O2", "which_is": "O in RuO4, bonded to Ru, and to 3 Rh of the surface", "atoms_like_it_with_itself": 1, "bond_lengths_ang": {"Ru": [2.05], "surface Rh": [2.06, 2.06, 2.35]}, "height_over_the_clean_face's_outermost_heavy_atom_ang": 1.5, "binding_energy_eV": {"r²SCAN": 529.69, "RPBE": 529.82, "PBEsol": 530.06}, "shifts": [{"from": "free RuO4's O bonded to Ru", "eV": {"r²SCAN": -4.48, "RPBE": -4.36, "PBEsol": -4.06}, "initial-state_part_in_r²SCAN_eV": -0.88, "final-state_part_in_r²SCAN_eV": -3.6}], "in_r²SCAN": {"bader_charge_without_and_with_the_hole_e": [-0.83, -0.67], "species'_gain_of_bader_electrons_with_the_hole": 0.88, "correction_for_the_hole's_images_already_included_eV": 0.0}}, {"line": "O 1s", "atom": "O3", "which_is": "O in RuO4, bonded to Ru, and to 2 Rh of the surface", "atoms_like_it_with_itself": 2, "bond_lengths_ang": {"Ru": [1.99], "surface Rh": [2.02, 2.04]}, "height_over_the_clean_face's_outermost_heavy_atom_ang": 1.6, "binding_energy_eV": {"r²SCAN": 529.57, "RPBE": 529.7, "PBEsol": 529.94}, "shifts": [{"from": "free RuO4's O bonded to Ru", "eV": {"r²SCAN": -4.61, "RPBE": -4.48, "PBEsol": -4.19}, "initial-state_part_in_r²SCAN_eV": -1.0, "final-state_part_in_r²SCAN_eV": -3.61}], "in_r²SCAN": {"bader_charge_without_and_with_the_hole_e": [-0.8, -0.64], "species'_gain_of_bader_electrons_with_the_hole": 0.88, "correction_for_the_hole's_images_already_included_eV": 0.0}}, {"line": "O 1s", "atom": "O4", "which_is": "O in RuO4, bonded to Ru", "atoms_like_it_with_itself": 1, "bond_lengths_ang": {"Ru": [1.66]}, "height_over_the_clean_face's_outermost_heavy_atom_ang": 3.5, "binding_energy_eV": {"r²SCAN": 529.5, "RPBE": 529.56, "PBEsol": 529.71}, "shifts": [{"from": "free RuO4's O bonded to Ru", "eV": {"r²SCAN": -4.69, "RPBE": -4.63, "PBEsol": -4.43}, "initial-state_part_in_r²SCAN_eV": -0.94, "final-state_part_in_r²SCAN_eV": -3.75}], "in_r²SCAN": {"bader_charge_without_and_with_the_hole_e": [-0.57, -0.49], "species'_gain_of_bader_electrons_with_the_hole": 0.97, "correction_for_the_hole's_images_already_included_eV": 0.0}}, {"line": "Rh 3d5/2", "atom": "Rh5", "which_is": "surface Rh bonded to 9 Rh, and to 2 O of the species", "atoms_like_it_with_itself": 2, "bond_lengths_ang": {"Rh": "2.63 to 2.91", "species O": [2.04, 2.06]}, "height_over_the_clean_face's_outermost_heavy_atom_ang": 0.1, "binding_energy_eV": {"r²SCAN": 307.43, "RPBE": 307.39, "PBEsol": 307.39}, "shifts": [{"from": "the substrate's own line", "eV": {"r²SCAN": 0.21, "RPBE": 0.17, "PBEsol": 0.17}, "initial-state_part_in_r²SCAN_eV": 0.14, "final-state_part_in_r²SCAN_eV": 0.07}], "in_r²SCAN": {"bader_charge_without_and_with_the_hole_e": [0.34, 0.18], "correction_for_the_hole's_images_already_included_eV": 0.0}}, {"line": "Rh 3d5/2", "atom": "Rh6", "which_is": "surface Rh bonded to 9 Rh, and to O of the species", "atoms_like_it_with_itself": 1, "bond_lengths_ang": {"Rh": "2.62 to 2.73", "species O": [2.35]}, "height_over_the_clean_face's_outermost_heavy_atom_ang": 0.0, "binding_energy_eV": {"r²SCAN": 306.78, "RPBE": 306.77, "PBEsol": 306.79}, "shifts": [{"from": "the substrate's own line", "eV": {"r²SCAN": -0.44, "RPBE": -0.45, "PBEsol": -0.43}, "initial-state_part_in_r²SCAN_eV": -0.44, "final-state_part_in_r²SCAN_eV": 0.0}], "in_r²SCAN": {"bader_charge_without_and_with_the_hole_e": [0.1, -0.03], "correction_for_the_hole's_images_already_included_eV": 0.0}}, {"line": "Rh 3d5/2", "atom": "Rh7", "which_is": "surface Rh bonded to 9 Rh, and to O of the species", "atoms_like_it_with_itself": 2, "bond_lengths_ang": {"Rh": "2.66 to 2.74", "species O": [2.02]}, "height_over_the_clean_face's_outermost_heavy_atom_ang": 0.1, "binding_energy_eV": {"r²SCAN": 307.21, "RPBE": 307.18, "PBEsol": 307.18}, "shifts": [{"from": "the substrate's own line", "eV": {"r²SCAN": -0.01, "RPBE": -0.04, "PBEsol": -0.04}, "initial-state_part_in_r²SCAN_eV": -0.08, "final-state_part_in_r²SCAN_eV": 0.07}], "in_r²SCAN": {"bader_charge_without_and_with_the_hole_e": [0.2, 0.05], "correction_for_the_hole's_images_already_included_eV": 0.0}}, {"line": "Rh 3d5/2", "atom": "Rh8", "which_is": "surface Rh bonded to 9 Rh, and to Ru of the species", "atoms_like_it_with_itself": 1, "bond_lengths_ang": {"Rh": "2.58 to 2.91", "species Ru": [2.4]}, "height_over_the_clean_face's_outermost_heavy_atom_ang": 0.0, "binding_energy_eV": {"r²SCAN": 307.08, "RPBE": 307.07, "PBEsol": 307.07}, "shifts": [{"from": "the substrate's own line", "eV": {"r²SCAN": -0.14, "RPBE": -0.15, "PBEsol": -0.15}, "initial-state_part_in_r²SCAN_eV": -0.34, "final-state_part_in_r²SCAN_eV": 0.2}], "in_r²SCAN": {"bader_charge_without_and_with_the_hole_e": [-0.04, -0.16], "correction_for_the_hole's_images_already_included_eV": 0.0}}], "agreement_of_the_functionals": {"shifts_whose_sign_they_agree_on": 7, "shifts_whose_sign_they_disagree_on": 0, "other_shifts_within_0.1_eV_of_zero_in_one_or_more": 1, "their_mean_span": "0.24 eV, or 8% of the shifts' mean size"}, "clean_face's_top_atoms'_binding_energies_in_r²SCAN_eV": ["Rh bonded to 9 Rh, 0.0 Å deep: 306.79", "Rh bonded to 12 Rh, 2.2 Å deep: 307.41"], "structure": {"about": "In Å, with z along the outward normal. The atoms with lines are numbered, and the rest of the species and the slab's nearest atoms follow.", "cell_ang": [[10.714, 0.0, 0.0], [-5.357, 9.279, 0.0], [0.0, 0.0, 21.0]], "atoms": ["Ru1 0.00 0.00 0.00", "O2 0.00 -1.96 -0.61", "O3 -1.92 -0.18 -0.50", "O4 0.00 0.88 1.41", "Rh5 1.43 -1.47 -2.01", "Rh6 0.00 -3.79 -2.09", "Rh7 2.67 0.90 -2.03", "Rh8 -0.01 1.05 -2.15", "O 1.92 -0.19 -0.50", "Rh -2.68 0.91 -2.02", "Rh -1.43 -1.46 -2.01", "Rh -1.36 3.26 -2.13", "Rh 1.35 3.25 -2.13", "Rh -1.35 1.66 -4.28", "Rh 1.35 1.66 -4.28", "Rh 0.00 -5.28 -4.25", "Rh 4.06 -1.46 -2.13", "Rh 2.71 -3.78 -2.13", "Rh 1.35 -6.08 -2.12", "Rh 4.01 3.20 -2.13", "Rh -1.33 -2.95 -4.25", "Rh 1.34 -2.95 -4.25", "Rh 2.67 -0.66 -4.26", "Rh 5.35 0.89 -2.12", "Rh 4.01 1.65 -4.25", "Rh -2.70 -3.78 -2.13", "Rh 0.00 -0.65 -4.28", "Rh 6.66 -1.45 -2.13"]}, "run_times": ["the ground state of a slab in VASP, in PBEsol and then RPBE and then r²SCAN (69 atoms): 3,170 s on 16 vCPUs (AMD EPYC).", "a core hole of a slab in VASP, in PBEsol and then RPBE and then r²SCAN, 8 runs (69 atoms): 1,846 to 2,939 s each on 16 vCPUs (AMD EPYC, Intel Xeon)."]}